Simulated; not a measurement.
{"formula": "Bi2Te3", "space_group": "C2/m", "property": "point defect", "of": {"defect": "I on Te's site", "site": ["Te", "4i", 0.4288, 0, 0.1387]}, "method": {"name": "r²SCAN+rVV10 supercell at one k-point, searched from several starting structures in PBEsol, corrected for its size, and set against HSE06's band edges", "program": "VASP 6.6.1, with our DFT code for the band edges and the permittivity, and pydefect 0.10.1 for the correction", "known_error": "Twenty donors' levels were 0.15 eV from measured ones on average, but the seven deeper than 0.1 eV were 0.4 off and the worst 1.4; formation energies were 0.5 eV off for Schottky and Frenkel pairs, nearly all in halides, and a like calculation of neutral oxygen vacancies was 0.8 eV off."}, "notes": ["I₂ is taken as no richer than at 1000 K and 1 bar, and all else is at 0 K.", "Only the nearest neighbours are listed, so longer bonds may be left out.", "The remaining notes are on the crystal's structure and ground state.", "Without spin–orbit coupling, the gap in r²SCAN+rVV10 of a compound of Pb, Bi or Po can be far wider than the real one, as it is in PbTe and Bi₂Te₃.", "With spin–orbit coupling a gap in r²SCAN+rVV10 is usually too narrow, so it needn't be nearer the real one than the gap without."], "caution": "Some of these results are doubtful; see the notes after them.", "values": {"host_band_gap_eV": 0.54, "stable_charges": [1, 0], "transition_levels": [{"charges": "+1/0", "above_valence_band_eV": 0.54, "below_conduction_band_eV": 0.0, "kind": "shallow donor"}], "formation_energy_with_fermi_level_at_valence_band_top_eV": {"+1": 0.31, "0": 0.85, "-1": 1.85}, "formation_energy_with_fermi_level_in_mid_gap_eV": 0.58, "growth_for_these_energies": {"favours_the_defect": "most", "chemical_potentials_from_elements_at_0_K_eV": {"I": -1.06, "Te": -0.02}, "in_equilibrium_with": ["the phases into which the crystal would decompose, in its place", "I₂ gas at 1000 K and 1 bar", "solid Bi₈Te₉ from the Materials Project"]}}, "structure": {"cell": {"a": 15.743, "b": 4.322, "c": 10.221, "beta": 94.42}, "sites": [["Bi", "4i", 0.0225, 0, 0.2891], ["Bi", "4i", 0.2319, 0, 0.6937], ["Te", "4i", 0.1737, 0, 0.1364], ["Te", "4i", 0.3641, 0, 0.5049], ["Te", "4i", 0.4288, 0, 0.1387]], "relaxed_in": "r²SCAN+rVV10", "starting_structure": "a calculated one from the Materials Cloud three-dimensional crystals database, as copied in the data set Massive Atomic Diversity"}, "ground_state": {"method": "r²SCAN+rVV10", "program": "our DFT code", "energy_above_hull_meV_per_atom": 66, "magnetic_order": "none"}, "notes_on_the_results": {"notes": ["Charges from +1 to −1 were calculated, in a supercell of 50 atoms whose images lie 10.2 Å apart. There, at one mean-value k-point, away from Γ, VASP relaxed ten defect structures with PBEsol, and then, with r²SCAN+rVV10, the best at each charge that the defect held. A relaxation stops, often at its first step in the second functional, once it is predicted to gain under 4 meV more in the first or 8 meV in the second, and that gain is counted. One that runs out of steps may have up to 50 meV left. The size correction (after Kumagai and Oba) uses a static permittivity of 20 to 104 by axis, from our DFT code's perturbation theory with r²SCAN. That functional gives this crystal a direct gap of only 0.52 eV, so the permittivity is a rough one, from a coarse k-mesh that avoids the points of high symmetry. Of three sites it is on the one that is lowest at a charge of +1, by 0.19 and 0.33 eV in PBEsol. Its other charges were started only there, and on another site its levels may differ.", "Aligned by the mean electrostatic potential, HSE06's valence-band top lies 0.17 eV below r²SCAN+rVV10's, and its conduction-band bottom 0.04 eV above r²SCAN+rVV10's, whose gap is 0.33 eV with the supercell's settings. Spin–orbit coupling is left out, and may narrow that gap by up to about 1 eV. Unless it is said below, a deep level stays put while those edges move, so its depth changes by that edge's shift.", "The level (+1/0) is shallow: no deeper state of its electron was found by a search that began in PBEsol, and a hydrogen-like model with a calculated band mass of 0.15 free-electron masses binds it by under 0.01 eV. No negative state was found to be stable in the gap (though the crossing (+1/−1) lies only 0.23 eV inside the conduction band).", "At a charge of +1, it has 4 Bi at 3.22 to 3.83 Å and 3 Te at 3.87 to 3.93 Å, where Te had 4 Bi at 2.98 to 3.83 Å and 3 Te at 3.75 to 3.95 Å.", "At a charge of −1 it or the atoms near it can rearrange, but the best such structure that was found misses being stable by 0.47 eV where it comes nearest: it has 4 Bi at 3.22 to 3.88 Å and 1 Te at 3.82 Å, where Te had 4 Bi at 2.98 to 3.83 Å and 1 Te at 3.81 Å, and one Bi atom has moved 0.7 Å away from the defect's site.", "These energies put the crystal 5 meV per atom above its competing phases of other formulas, which is within the functional's error, so it is taken as level with them, which narrows the chemical potentials' range or fixes them.", "At a charge of −1 at least one starting structure didn't settle, or rearranged the whole cell, and is left out.", "The remaining notes are on the crystal's structure and ground state.", "The crystal lies 66 meV per atom above another structure of this formula, a measured one (COD 9012064) in space group R-3m."]}, "run_times": {"this_property": ["Our DFT code, r²SCAN single point, 2 runs (10 atoms): 9 s (36 k-points) and 16 s (120 k-points) on 4 vCPUs (AMD EPYC).", "Our DFT code, r²SCAN single point with band energies, 3 runs (10 atoms, 81 k-points): from 9 s (bands at 47 k-points) to 14 s (bands at 132 k-points) on 16 vCPUs, summing to 35 s.", "Our DFT code, r²SCAN single point with band energies, 2 runs (10 atoms): 14 s (60 k-points, bands at 4 k-points) and 16 s (81 k-points, bands at 20 k-points) on 4 vCPUs (AMD EPYC).", "Our DFT code, HSE06 single point with band energies (10 atoms, 60 k-points, bands at 8 k-points): 5.0 min on 16 vCPUs (Intel Xeon).", "Our DFT code, r²SCAN DFPT permittivity and Born charges with their ground state (10 atoms, 30 k-points): 2.4 min on 16 vCPUs (AMD EPYC).", "Our DFT code, r²SCAN DFPT Γ-point phonons with their ground state (10 atoms, 30 k-points): 7.5 min on 16 vCPUs (AMD EPYC).", "pydefect, finite-size charge corrections, 9 runs: 3 s each on 4 vCPUs (AMD EPYC), summing to 27 s.", "Its runs, timed or not, include those on the perfect crystal, and any on an element, but not those behind its hull of competing phases."]}}